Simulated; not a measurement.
{"film": "amorphous In–Zn oxide (In:Zn = 1:1)", "defect": "one H in an oxygen vacancy", "method": "Plane-wave PAW DFT in VASP 6.6.1, with the potentials In_d, Ga_d_GW, Zn, O and H, at 450 eV, in a periodic amorphous cell of about 72 metal atoms, made self-consistent at the one k-point (¼, ¼, ¼). Each run begins with a rough one in PBEsol, which in a charged cell gives a BRMIX warning, as it starts from neutral atoms. Every run is a single point at a structure that r²SCAN relaxed in our DFT code, in a cell that a learned potential had quenched. A defect's structure is a minimum from a search about one site. It needn't be the lowest there, nor its charge the stable one. The cell has one defect for about 100 O, and a uniform background cancels any charge. Its O are matched to the perfect film's by the least movement, which also names any vacant site, and a distance from the defect is from the nearest of that site and its H. r²SCAN and LAK are meta-GGAs, and HSE06 is a screened hybrid. A shift is a core electron's binding energy, as XPS sees it, less its element's mean in the perfect cell. An initial-state shift has no hole, and is that of the depth of r²SCAN's 1s level, for the metals too. A shift with the hole comes from the cost in total energy of taking an electron from one atom's O 1s, In 3d, Ga 2p or Zn 2p shell and out of the cell, while the valence electrons relax, without spin, and the atoms and the other core electrons are held. That cost less the 1s level's depth is set against its mean over eight O, or two atoms of that metal, drawn at random from the perfect cell, and the difference is added to the initial-state shift. A defect's cell is aligned with the perfect one on the levels of the half of the atoms that lie furthest from the defect. The atoms described are any hydroxyl's O, the nearest metal to any H on metal and, where electrons are trapped, the nearby metal or pair of metals whose spheres gain most s electrons in r²SCAN. Beside an H, those must also match the metals that hold the electrons in our DFT code. If that leaves no O or no metal, the most changed one is added, which is that within 4 Å whose 1s level the defect moves most, up or down. In, Ga and Zn count as bonded to O within 2.65, 2.35 and 2.5 Å, and to H within 2.45, 2.2 and 2.25, and H to O within 1.3.", "film's_making": "The film is modelled by 7 cubic, periodic and stoichiometric cells of 162 atoms, with no surface and no hydrogen of their own. A learned potential cooled each from a melt, at 10 K/ps from 1,900 to 700 K, at no pressure. 5 more of this film's cells were dropped for beginning to crystallise. r²SCAN relaxed the cells to zero pressure, though a cube keeps a shear stress of about 1 GPa, and aged them: it put a vacancy (neutral, and +2) or a proton at each O, or a hydride beside each metal atom, relaxed, undid that and relaxed again, and kept any form that was over 0.04 eV lower with no O–O or metal–metal bond. A wider search can still find lower ones. A sputtered or ALD film isn't made so, and its structure may differ.", "known_errors": "An initial-state shift can have the wrong sign beside a defect: in our first 450 or so defects, r²SCAN's hole added 0.4 to 1.0 eV at a hydroxyl, and took 0.3 to 1.0 eV from a metal with trapped electrons, 0.2 ± 0.1 from a hydride's metal and 0.1 ± 0.2 from an O beside a vacancy. Beside a charged defect that was alone, with no free carriers, the shifts would be roughly 0.2 eV higher for each positive charge and lower for each negative one, which can be 100% of them, and that isn't added. The few drawn atoms leave the zero of the shifts with a hole unsure by about 0.04 eV, or 8% of a shift of 0.5 eV. In five defects' cells, a cutoff of 600 eV or four k-points moved r²SCAN's shifts by at most 0.01 eV, or 2% of their mean size. Between gases, such shifts were within about 5% of those of PySCF with all electrons, though each metal had only two or three gases. No larger cell was tried, and no second code has repeated a film.", "lab_check": "Against hydroxyls' measured O 1s shifts in eight crystalline hydroxides and oxyhydroxides, r²SCAN's were 14% (0.16 eV) off on average, mostly too small, which passes our bar of 25%. LAK's and HSE06's were 12% off. In amorphous InGaZnO₄, ZnGa₂O₄ and ZnAl₂O₄, seven separations of O 1s from a metal's line, less the same in that metal's own oxide, were 92% (0.23 eV) off in r²SCAN, which misses that bar, though the sources themselves scatter by 0.1 to 0.3 eV. The shifts of metal–metal bonds in GaSe and InSe had the right sign and were 33% too small, but are too few for a test. No shift at a vacancy or a hydride was checked.", "series": "XPS shifts: single H atoms in oxygen vacancies in amorphous In–Zn oxide (In:Zn = 1:1)", "cell": {"name": "cell 2, site 135", "atoms_with_no_defect": "In36 Zn36 O90", "side_Å": 12.77, "film's_density_g/cm³": 6.32}, "charge": "+1", "hydrogen_is": "H on metal", "metals_about_the_vacant_site_in_the_perfect_film": "In4", "atoms_within_4_Å_of_the_defect_or_described_below,_by_their_numbers_in_this_cell,_xyz_in_Å": "the vacant site: -0.28 -0.07 0.21; H 161: 0.00 0.00 0.00; In 6: 1.73 0.52 0.47; In 34: -0.54 -0.84 -1.83; In 5: -0.62 -1.63 1.76; In 4: -1.30 2.05 -0.01; O 77: -1.42 -2.11 -0.20; O 74: -1.80 1.20 1.79; O 80: 1.59 -1.67 1.05; O 139: 0.76 2.48 -0.14; O 149: -1.63 0.94 -1.84; O 137: 1.22 -1.90 -2.11; O 130: 2.92 0.85 -1.21; Zn 47: 1.43 2.21 -1.98; Zn 57: 1.71 -2.83 -0.50; O 132: 2.21 0.84 2.39; O 81: 0.81 0.65 -3.25; O 117: 0.05 -0.87 3.60; Zn 38: 2.48 -0.39 -2.67; O 152: -2.69 -1.60 2.61; In 0: -3.61 -2.11 0.10", "atoms": [{"line": "O 1s of atom 74", "is": "the most changed O within 4 Å", "neighbours_(and_how_many_O_each_metal_has)": "In at 2.05 Å (5 O), In at 2.09 Å (5 O), In at 2.17 Å (6 O)", "from_the_defect_Å": 2.53, "in_the_perfect_film": "In at 2.05 Å (5 O), In at 2.05 Å (5 O), In at 2.08 Å (6 O)", "moved_from_there_Å": 0.38, "initial-state_shift_in_r²SCAN_eV": -0.09, "of_which_the_change_from_the_perfect_film_eV": 0.35, "shift_with_the_hole_eV": {"r²SCAN": -0.03, "LAK": -0.01, "HSE06": -0.02}}, {"line": "In 3d of atom 6", "is": "the nearest metal to an H on metal", "neighbours": "O at 2.01, 2.08, 2.27 and 2.28 Å; H at 1.87 Å; nearest metal Zn at 2.99 Å", "from_the_defect_Å": 1.87, "in_the_perfect_film": "O at 2.01, 2.07, 2.10, 2.24 and 2.35 Å; nearest metal Zn at 2.99 Å", "moved_from_there_Å": 0.05, "initial-state_shift_in_r²SCAN_eV": 0.35, "of_which_the_change_from_the_perfect_film_eV": 0.29, "shift_with_the_hole_eV": {"r²SCAN": 0.17, "LAK": 0.16, "HSE06": 0.19}}], "other_atoms_within_4_Å": {"columns": "the atom (and its neighbours), its distance from the defect in Å, its initial-state shift in r²SCAN, and the change in that from the perfect film, in eV", "rows": ["In 34 (5 O and 1 H, was 5 O) 2.08 0.32 0.21", "In 5 (5 O, was 6 O) 2.23 0.47 0.27", "In 4 (5 O and 1 H, was 5 O) 2.36 0.08 0.28", "O 77 (In4) 2.38 0.39 0.23", "O 80 (In2Zn2) 2.54 0.38 0.26", "O 139 (In3Zn) 2.60 0.06 0.10", "O 149 (In3Zn) 2.63 0.28 0.04", "O 137 (InZn3) 3.09 0.05 -0.03", "O 130 (InZn3) 3.27 -0.01 -0.01", "Zn 47 (5 O) 3.30 -0.29 -0.06", "Zn 57 (4 O) 3.34 0.14 0.09", "O 132 (In3Zn) 3.36 -0.23 -0.02", "O 81 (In3Zn2, was In2Zn2) 3.41 -0.11 0.19", "O 117 (In2Zn2) 3.50 -0.12 0.13", "Zn 38 (4 O) 3.67 -0.03 0.01", "O 152 (In2Zn) 3.73 0.02 -0.03", "In 0 (5 O) 3.91 0.07 0.00"]}, "initial-state_shifts_in_r²SCAN_of_the_cell's_89_O": {"mean_change_from_the_perfect_film_of_the_11_within_4_Å_eV": 0.11, "greatest_eV": {"here": 0.68, "at_the_same_sites_in_the_perfect_film": 0.64}, "number_over_+0.8_eV": {"here": 0, "at_the_same_sites_in_the_perfect_film": 0}}, "rough_addition_to_the_shifts_beside_the_defect_if_it_were_alone,_with_no_background_or_free_carriers,_as_a_point_charge_in_the_film's_calculated_static_permittivity_eV": 0.18, "mean_seconds_for_one_hole_on_16_vCPUs,_with_the_last_two_starting_from_r²SCAN's_orbitals": {"the start in PBEsol": 172, "r²SCAN": 480, "LAK": 453, "HSE06": 2353}, "run_times": ["r²SCAN ground state, with core levels and field gradients, in VASP, 2 runs (162 atoms): 506 to 1,083 s each on 16 vCPUs (AMD EPYC).", "single points with a core hole in r²SCAN, then LAK, then HSE06, in VASP, 2 runs (162 atoms): 3,373 to 3,546 s each on 16 vCPUs (Intel Xeon).", "LAK ground state, with core levels and field gradients, in VASP (162 atoms): 589 s on 16 vCPUs (AMD EPYC).", "HSE06 ground state, with core levels and field gradients, in VASP (162 atoms): 3,424 s on 16 vCPUs (AMD EPYC)."]}